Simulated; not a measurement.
{"formula": "Cs2Rb2HgSb2", "space_group": "R-3m", "property": "Bader charges", "method": {"name": "r²SCAN+rVV10, with Bader's analysis of the density", "program": "our DFT code", "known_error": "In our tests on over 100 crystals, our DFT code's and VASP's mean charges of an element differed by 0.01 e in the median, and by about 0.3 e at most, in perchlorates, where our DFT code's match a calculation with all the electrons."}, "notes": ["A Bader charge is not an oxidation state: in a salt it's usually smaller, and in an alloy it also counts how the atoms share the space.", "Our own script averages the atoms' charges, and gives any maximum of the density on a bond between two like atoms of a non-metal or metalloid to those atoms.", "The values leave out spin–orbit coupling.", "The remaining notes are on the crystal's structure and ground state.", "Without spin–orbit coupling, a narrow gap in r²SCAN+rVV10 of a compound of Sb, Te, Hg or Tl can be too wide as well as too narrow."], "values": {"mean_charges_e": {"Cs": 0.7, "Rb": 0.74, "Hg": -0.49, "Sb": -1.19}, "mean_basin_volumes_Å3": {"Cs": 45.5, "Rb": 35.5, "Hg": 39.9, "Sb": 66.1}}, "structure": {"cell": {"a": 6.37, "c": 30.12}, "sites": [["Cs", "6c", 0, 0, 0.3763], ["Rb", "6c", 0, 0, 0.2081], ["Hg", "3a", 0, 0, 0], ["Sb", "6c", 0, 0, 0.0884]], "relaxed_in": "r²SCAN+rVV10", "starting_structure": "a calculated one from the Open Quantum Materials Database"}, "ground_state": {"method": "r²SCAN+rVV10", "program": "our DFT code", "energy_above_hull_meV_per_atom": 1, "magnetic_order": "none"}, "notes_on_the_results": {"notes": ["The basins leave out 5% of the cell, where the density is under 0.001 electrons per bohr³."]}, "run_times": {"this_property": ["Our DFT code, r²SCAN+rVV10 single point with Bader charges (7 atoms, 108 k-points): 27 s on 4 vCPUs (Intel Xeon)."]}}